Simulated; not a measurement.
{"formula": "BaRuTeO6", "space_group": "P312", "property": "Mössbauer parameters", "of": {"nucleus": "99Ru"}, "method": {"name": "r²SCAN", "program": "dft", "known_error": "In our tests its isomer shifts missed 11 measured ones by 0.06 mm/s on average, of a range of 1.9."}, "notes": ["The parameters are for atoms at rest. Velocities are for the γ ray of 89.4 keV. The coupling is eQVzz, for the excited level's tabulated quadrupole moment Q of +231 mb (Stone, IAEA, INDC(NDS)-0833, 2021).", "The hyperfine field rests on the calculated magnetic order, leaves out its orbital and dipolar parts, which can be as large, and isn't given as a value. In our tests on two oxides, with parallel spins, it was 0.9 and 2.9 times the measured one.", "The isomer shift is against Ru metal, from the density at the nucleus by a straight line that is fitted to the measured shifts of 11 sites. Four of those are complex ions, which we calculated in salts of our own choice. We haven't compared this nucleus's calculated couplings with measured ones.", "Spin–orbit coupling is left out, which can move the gradients at and beside Te. In our tests it moved some heavy elements' by next to nothing, and Bi's in Bi₂Se₃ by over half.", "The gradients are those of the magnetic state, whose order, uneven filling of the orbitals or slight distortion can give a site a gradient or an asymmetry that the structure's symmetry forbids.", "The gradient at Ru depends on how its open d shell is filled, which spin–orbit coupling, left out here, can change. In our tests on four salts of Fe with nearly degenerate d orbitals, the splittings were mostly 1.6 to 3 times too large.", "The remaining notes are on the crystal's structure and ground state.", "The magnetic orders were compared without spin–orbit coupling, which is strong on Ru, and can change which is lowest.", "r²SCAN can choose the wrong magnetic order, or give one to a crystal that really has none."], "caution": "The crystal's structure or ground state is in some doubt; see the notes after the results.", "values": {"sites": {"Ru": {"isomer_shift_mm_per_s": -0.25, "quadrupole_coupling_mm_per_s": -1.43, "Vzz_1e21_V_per_m2": -18.5, "asymmetry": 0, "Vzz_axis": "along c", "contact_hyperfine_field_T": null}}}, "structure": {"cell": {"a": 5.273, "c": 5.759}, "sites": [["Ba", "1a", 0, 0, 0], ["Ru", "1d", "1/3", "2/3", 0.5], ["Te", "1f", "2/3", "1/3", 0.5], ["O", "6l", 0.3905, 0.0066, 0.6917]], "relaxed_in": "r²SCAN", "starting_structure": "a calculated one, made by putting other elements into a structure from the Materials Project or the Crystallography Open Database and relaxing it with the learned potential PET-OMat"}, "ground_state": {"method": "r²SCAN", "program": "dft", "energy_above_hull_meV_per_atom": 0, "magnetic_order": "antiferromagnetic", "kind_of_order_is_decided_in_this_method": false}, "notes_on_the_results": {"notes": ["At Ru the calculation gives a contact hyperfine field of size 37.8 T.", "By Löwdin's projections, Ru's d orbitals hold 6.16 electrons, and dxy + dx²−y² − (dxz + dyz)/2 − dz² is −0.53, with z along the axis of Vzz. These counts move charge from anions to cations, so they compare only between sites with like neighbours, and to about 0.03 electron. A positive imbalance makes Vzz more positive, but uneven p orbitals, which aren't counted, often outweigh it.", "The remaining notes are on the crystal's structure and ground state.", "The magnetic order is undecided, since the lowest states are too close to rank with confidence.", "The gap depends on the order: in r²SCAN and on the same k-points, another state, with a net moment of 2.0 μB per formula unit, has a gap that is 0.09 eV narrower.", "Without a U, the gap in r²SCAN of a compound with moments on an open d shell can be several times too narrow."]}, "run_times": {"this_property": ["r²SCAN single point with electric field gradients (18 atoms, 196 k-points, spin-polarised): 14 s on 16 vCPUs (AMD EPYC).", "r²SCAN single point (18 atoms, 196 k-points, spin-polarised): 16 s on 16 vCPUs (AMD EPYC).", "Together these used 8.0 vCPU-minutes."]}}